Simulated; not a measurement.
{"formula": "CdGeP2", "space_group": "I-42d", "property": "Raman spectrum", "method": {"name": "harmonic modes at Γ, from force constants, Born charges and Raman tensors by perturbation theory in r²SCAN, with Placzek's formula for a powder's areas at 532 nm and 300 K, off resonance", "program": "The DFT code, with our own scripts for the modes, their symmetries and their areas", "known_error": "In our tests on 40 insulators, half of 110 measured Raman lines were met within 1.4%, and nine in ten within 7%."}, "notes": ["Strongest means of largest area. Widths aren't calculated, and a narrow line may stand taller.", "Stability away from Γ wasn't calculated.", "The remaining notes are on the crystal's structure and ground state.", "The gap in r²SCAN is typically 20 to 30% too narrow, by our tests."], "caution": "Some of these results are doubtful; see the notes after them.", "structure": {"cell": {"a": 5.76, "c": 10.828}, "sites": [["Cd", "4a", 0, 0, 0], ["Ge", "4b", 0, 0, 0.5], ["P", "8d", 0.2834, 0.25, 0.125]], "relaxed_in": "r²SCAN", "starting_structure": "a measured one from the Crystallography Open Database"}, "values": {"lines_allowed_by_symmetry": 13, "strongest_line_cm-1": null, "strongest_line_percent_of_area": null, "strongest_line_efficiency_1e-9_per_cm_per_sr": null, "total_efficiency_1e-9_per_cm_per_sr": null, "lines": [{"frequency_cm-1": 65, "symmetry": "E", "area_percent_of_strongest": null, "kinetic_energy_and_motion": "Cd 79%"}, {"frequency_cm-1": 85, "symmetry": "B1", "area_percent_of_strongest": null, "kinetic_energy_and_motion": "Cd 86%"}, {"frequency_cm-1": 89, "symmetry": "B2", "area_percent_of_strongest": null, "kinetic_energy_and_motion": "Cd 45%, Ge 43%"}, {"frequency_cm-1": 120, "symmetry": "E", "area_percent_of_strongest": null, "kinetic_energy_and_motion": "Ge 52%, Cd 32%, P 16%"}, {"frequency_cm-1": 283, "symmetry": "E", "area_percent_of_strongest": null, "kinetic_energy_and_motion": "P 86%"}, {"frequency_cm-1": 313, "symmetry": "A1", "area_percent_of_strongest": null, "kinetic_energy_and_motion": "P 100%"}, {"frequency_cm-1": 345, "symmetry": "E", "area_percent_of_strongest": null, "kinetic_energy_and_motion": "P 69%, Ge 29%; stretches Ge–P"}, {"frequency_cm-1": 364, "symmetry": "B1", "area_percent_of_strongest": null, "kinetic_energy_and_motion": "P 88%; stretches Ge–P"}, {"frequency_cm-1": 370, "symmetry": "E", "area_percent_of_strongest": null, "kinetic_energy_and_motion": "P 78%, Ge 22%; stretches Ge–P"}, {"frequency_cm-1": 383, "symmetry": "B2", "area_percent_of_strongest": null, "kinetic_energy_and_motion": "P 81%, Ge 19%; stretches Ge–P"}], "other_lines_cm-1": [179, 222, 286], "optical_modes_by_where_symmetry_allows_them": {"Raman": "A1 + 3B1", "Raman and infrared": "3B2 + 6E", "neither Raman nor infrared": "2A2"}, "mean_electronic_permittivity": 10.84}, "measured": ["Measured: electronic permittivity 9.85 (chalcopyrite)."], "ground_state": {"method": "r²SCAN", "program": "dft", "energy_above_hull_meV_per_atom": 0, "magnetic_order": "none"}, "notes_on_the_results": {"notes": ["Of the 13 lines, 10 are described in full.", "The program's own bound on the numerical error of the Raman tensors, in r²SCAN, stayed over a quarter of their largest entry on the meshes that were tried. That happens where the bands are light and the gap is narrow, and here the gap on the k-mesh is about 1.2 eV. So the lines' areas are unsettled, and nothing that rests on them counts as a value.", "By the unsettled areas, the line of largest area, at 313 cm⁻¹ and of symmetry A1, has an efficiency of 2535 × 10⁻⁹ per cm and steradian, and 42% of the area of all the transverse lines. Together, they have 5982 in the same unit.", "The Raman tensors hadn't settled with the k-points and the real-space grids. The DFT code bounds their error by 58% of the largest entry, and a strength goes as their square.", "With a least direct gap of only 1.25 eV in r²SCAN, the Raman strengths are rough, and in our test a gap of 1.2 eV gave ZnO the wrong strongest line. They grow fast as a gap narrows, so any error in the gap shows in them, and a laser of 2.33 eV that is near the real gap, or above it, gives other strengths, by resonance.", "Polar modes are given at their transverse frequencies, with only the Raman area that is scattered near those. Their longitudinal and oblique waves scatter at other frequencies, up to 393 cm⁻¹, and are left out of the lines, the total and the shares."]}, "run_times": {"this_property": ["r²SCAN DFPT Γ-point phonons, permittivity and Born charges with their ground state (8 atoms, 147 k-points, 256-point k-mesh for the field's response in a reduced basis): 2.2 min on 16 vCPUs (AMD EPYC).", "r²SCAN DFPT permittivity and Born charges with their ground state (8 atoms, 600 k-points, 1,152-point k-mesh for the field's response in a reduced basis): 15 min on 16 vCPUs (Intel Xeon).", "r²SCAN DFPT Raman tensors and χ⁽²⁾ with their ground state, 2 runs (8 atoms, 8×8×8 k-mesh for the field's response in a reduced basis): 7.7 min (6×6×6 k-mesh) and 16 min (4×4×4 k-mesh) on 16 vCPUs (AMD EPYC).", "Together these used 11 vCPU-hours."]}}